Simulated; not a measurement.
{"formula": "CsAgGa2Cl8", "space_group": "P-3", "property": "band gap", "method": {"name": "HSE06, without phonons or spin–orbit coupling, but for the values that name the coupling", "program": "dft"}, "structure": {"cell": {"a": 6.381, "c": 9.211}, "sites": [["Cs", "1a", 0, 0, 0], ["Ag", "1b", 0, 0, 0.5], ["Ga", "2d", "1/3", "2/3", 0.2518], ["Cl", "2d", "1/3", "2/3", 0.0146], ["Cl", "6g", 0.0019, 0.3449, 0.3238]], "relaxed_in": "r²SCAN+rVV10", "starting_structure": "a calculated one from the Alexandria database"}, "values": {"band_gap_eV": 4.65, "gap_type": "indirect", "valence_top_at": "M", "conduction_bottom_at": "Γ", "least_direct_gap_eV": 4.73, "least_direct_gap_at": "Γ", "band_gap_with_spin_orbit_eV": 4.62}, "ground_state": {"method": "r²SCAN+rVV10", "program": "dft", "energy_above_hull_meV_per_atom": 0, "band_gap_eV": 3.57, "magnetic_order": "none"}, "notes_on_the_results": {"notes": ["The gap with spin–orbit coupling is HSE06's, less the 0.03 eV that the coupling takes from the gap in r²SCAN on this structure."], "on_the_method": {"known_error": "In our tests on ten ionic halides to which it gave 4 to 6 eV, HSE06 was 1.1 to 2.6 eV narrower than the measured band gap."}}, "run_times": {"this_property": ["HSE06 single point with band energies (12 atoms, 18 k-points, bands at 2 k-points): 8 s on 16 vCPUs (AMD EPYC).", "r²SCAN single point, 2 runs (12 atoms): 11 s (24 k-points) and 16 s (150 k-points) on 4 vCPUs (Intel Xeon).", "r²SCAN single point with band energies, 2 runs (12 atoms, 24 k-points): 12 s (bands at 10 k-points) and 16 s (bands at 39 k-points) on 4 vCPUs (Intel Xeon).", "r²SCAN+SOC single point with band energies (12 atoms, 24 k-points, with a search for the band edges over many further k-points): 7 s on 16 vCPUs (AMD EPYC).", "Together these used 7.7 vCPU-minutes.", "Of these, the runs added for a study of the band edges with spin–orbit coupling (methods run: r²SCAN, r²SCAN+SOC) used 5.5 vCPU-minutes.", "A calculation may also rest on runs that weren't added for it."]}}